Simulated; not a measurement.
{"material": "amorphous SiO₂/largely crystalline HfO₂ with an oxide layer of 50% P and 50% W", "family": "dipole layers between amorphous silica and largely crystalline hafnia", "design": {"dopant": "W", "codopant": "P", "share": 50}, "added_cations_1e14_per_cm2": {"P": 3.63, "W": 3.63}, "method": "Learned potentials made this structure. NEP89 quenched the two films, and PET-MAD relaxed them, and then, with every mass set to 25 u, melted the middle of the stack at 5000 K, held it at 3200 K for 4.5 ps, cooled it to 1400 K in 9 ps and then to 100 K, and relaxed it. r²SCAN at 500 eV (PAW, Γ point, dipole correction) then relaxed it for up to 12 steps, towards 0.12 eV/Å. Atoms tagged 0 stayed where the potentials put them, and those tagged 2 moved as one body. The undoped stacks' and crystalline oxides' values were calculated beforehand in the DFT code, with the same PAW files. A threshold shift is the vacuum step of a blank, which is the same stack with a layer of HfO₂, less this stack's. In trials with P alone, no chain of bonds joined the silica to the hafnia in 3 of 16 cells. The shift of such a cell is that of two separate faces with the oxide between them, and not of a bonded gate stack.", "check_against_measurements": "This method missed its check: for six elements, differences between mean shifts were 0.32 V off, where 0.25 was allowed and predicting no change gives 0.44. That supports a large change's direction, and not its size. The other quantities are unchecked. No measured shift was compared for P. No measured shift was compared for W.", "limits": "There is no silicon channel, gate metal or fixed charge, and the layer was put at the interface by hand. The potentials have no explicit long-range electrostatics. PET-MAD's energies favour large dipoles more than r²SCAN's do, so it probably exaggerates differences between layers. The slab's free faces can set its gap. The melt's height is fixed by an assumed volume for each oxide, which the added thickness mostly repeats.", "note": "This is one small glass. Its step scatters from glass to glass by 0.6 to 1.2 V, depending on the layer, so only the mean of many is a prediction. A state's shares are as the DFT code divides it among the atoms, and another division would give other shares.", "zero_of_the_shifts": "The blank only adds HfO₂ to HfO₂, which should shift nothing, yet its vacuum step lies 0.26 ± 0.05 V from that of the stack with no layer, for an unknown cause. So the zero of these shifts is unsure by about that much, and those from the blank were mostly more negative than the measured ones.", "threshold_shift_of_all_cells_V": {"mean": -0.335, "standard_error": 0.097, "cells": 124, "mean_from_the_stack_with_no_layer": -0.058}, "r2SCAN": {"vacuum_step_hafnia_less_silica_eV": -1.404, "slab_gap_eV": 2.748, "highest_filled_state_shares": {"O": 0.95, "Si": 0.0, "Hf": 0.0, "P": 0.04, "W": 0.01}, "lowest_empty_state_shares": {"O": 0.39, "Si": 0.0, "Hf": 0.02, "P": 0.02, "W": 0.57}, "threshold_shift_V": -0.184, "largest_force_left_eV_per_angstrom": 0.118, "dopants": {"P": {"effective_coordination_number": 3.86, "oxygen_bond_angstrom": 1.536, "share_of_its_oxygens_on_Si": 0.2, "share_of_its_oxygens_on_Hf": 0.33}, "W": {"effective_coordination_number": 4.8, "oxygen_bond_angstrom": 1.86, "share_of_its_oxygens_on_Si": 0.05, "share_of_its_oxygens_on_Hf": 0.68}}, "Si_O_Si_bridges": 46, "oxygens_on_one_Si": 4, "O_O_bonds": 0}, "structure_from_the_learned_potentials": {"cell_angstrom": [10.5, 10.5, 31.0], "elements": "O Si O O Si O O O O O O O Si Si O O Si Si O O Si O O O O O O Si Si O Si Si O Si Si Si O Si O O O Si Si O O O O O Si Si O O Si Si O O O O O O Si O O O O Si O O O O Si O O O O Hf O O Hf O O O O O O O Hf O O O O O O Hf O O O O Hf O O O Hf Hf O O Hf Hf O O O O O O O O Hf O Hf O Hf Hf O Hf O Hf O Hf O Hf Hf O Hf O O Hf O Hf Hf O O Hf O Hf O P W O P O O O O O O O O O O O O O O O O O W W O O O W P P", "tags": "111010100010011100000100100111111011000101011111000100100001010010110010122222112211112221212122112212111122211111121222122221212111212122211211111111111111111111111111111111", "positions_angstrom": [[2.35, 5.416, 10.305], [0.487, 6.712, 13.568], [10.282, 1.751, 10.914], [10.174, 3.996, 5.448], [6.162, 1.842, 11.958], [6.128, 1.006, 5.925], [5.736, 1.742, 10.393], [4.032, 7.667, 8.549], [0.287, 7.834, 7.763], [8.171, 8.088, 8.113], [5.708, 0.404, 12.548], [9.475, 1.37, 5.839], [5.433, 10.312, 6.82], [3.17, 4.145, 9.716], [9.774, 8.449, 10.127], [9.12, 10.193, 11.91], [9.619, 8.668, 8.513], [2.504, 10.096, 7.081], [2.319, 4.42, 5.826], [2.261, 8.677, 6.279], [0.765, 8.012, 6.219], [6.686, 7.157, 10.04], [1.303, 0.606, 6.708], [10.314, 9.224, 5.608], [7.944, 7.862, 12.117], [5.412, 8.695, 6.502], [7.575, 3.194, 5.749], [2.774, 6.393, 11.514], [4.729, 9.668, 12.154], [4.653, 4.168, 10.381], [6.571, 7.204, 11.651], [8.832, 1.098, 11.148], [10.27, 4.138, 10.019], [4.936, 7.294, 7.245], [5.184, 4.635, 11.851], [0.712, 3.049, 10.788], [6.409, 2.52, 8.052], [6.594, 1.3, 9.113], [6.242, 6.45, 7.692], [2.138, 2.909, 10.02], [8.523, 5.543, 8.671], [9.29, 8.611, 11.681], [10.264, 0.127, 6.492], [8.073, 0.95, 9.71], [0.992, 3.703, 12.27], [0.682, 7.258, 15.09], [6.476, 5.618, 12.031], [5.408, 8.177, 12.265], [9.132, 2.937, 6.156], [0.816, 5.0, 6.08], [6.099, 10.469, 8.303], [2.744, 7.853, 10.794], [6.217, 2.586, 6.427], [9.75, 4.507, 8.545], [1.823, 6.451, 12.79], [9.269, 3.171, 7.76], [0.504, 5.069, 7.678], [4.152, 6.164, 6.368], [0.719, 6.55, 5.515], [4.332, 9.743, 10.562], [3.755, 4.588, 6.599], [4.027, 5.689, 12.282], [2.544, 9.824, 8.673], [3.454, 4.271, 8.162], [10.278, 7.884, 12.735], [7.463, 6.754, 8.685], [5.523, 3.211, 12.586], [7.795, 1.949, 12.078], [3.888, 0.28, 6.679], [4.923, 3.544, 6.1], [3.414, 8.777, 9.616], [9.679, 10.195, 7.955], [1.413, 0.722, 21.332], [2.774, 2.45, 23.532], [0.048, 2.442, 23.727], [4.178, 7.692, 24.022], [2.806, 0.693, 25.483], [8.058, 0.694, 25.484], [10.44, 7.653, 19.97], [1.303, 7.657, 21.587], [0.042, 5.938, 23.732], [8.052, 4.193, 25.498], [4.806, 3.896, 15.797], [3.998, 5.965, 19.97], [9.518, 9.639, 15.61], [3.962, 4.221, 21.889], [9.425, 4.189, 24.023], [2.802, 4.19, 25.493], [0.367, 0.687, 25.542], [10.322, 7.862, 17.873], [2.765, 5.936, 23.535], [9.16, 6.167, 19.833], [8.015, 5.936, 23.537], [8.118, 5.77, 21.424], [8.025, 2.452, 23.537], [0.049, 9.437, 23.724], [4.4, 2.364, 20.135], [6.334, 8.949, 20.624], [1.516, 2.441, 25.115], [8.055, 7.69, 25.488], [3.32, 1.66, 14.498], [5.613, 7.696, 25.552], [1.304, 4.267, 18.858], [10.399, 0.988, 15.686], [7.228, 4.46, 16.798], [9.312, 4.15, 21.875], [4.178, 4.193, 24.022], [6.767, 2.444, 25.12], [5.294, 9.441, 23.731], [10.348, 5.183, 13.836], [2.581, 4.136, 17.292], [8.885, 1.802, 16.581], [8.99, 7.74, 21.833], [1.454, 2.103, 16.334], [3.892, 7.658, 21.86], [0.363, 7.69, 25.547], [5.397, 4.256, 20.317], [5.618, 0.693, 25.545], [9.43, 7.688, 24.02], [5.611, 4.193, 25.551], [8.112, 9.654, 21.429], [4.184, 0.695, 24.019], [2.803, 7.689, 25.49], [6.762, 5.942, 25.123], [5.299, 2.445, 23.73], [8.159, 2.519, 21.339], [5.291, 5.944, 23.736], [2.478, 9.372, 21.42], [2.772, 9.44, 23.534], [2.535, 5.962, 21.375], [8.452, 3.13, 17.912], [9.199, 0.773, 21.993], [1.515, 9.437, 25.115], [1.594, 2.132, 19.344], [8.024, 9.44, 23.535], [2.702, 2.385, 21.322], [0.361, 4.188, 25.549], [9.435, 0.689, 24.017], [6.765, 9.441, 25.117], [3.902, 0.561, 21.882], [3.919, 9.263, 19.949], [1.511, 5.937, 25.119], [9.428, 9.622, 19.929], [5.187, 0.412, 20.258], [10.102, 4.148, 18.01], [5.817, 3.905, 16.952], [5.065, 7.618, 19.979], [6.266, 2.354, 17.11], [0.648, 3.82, 13.763], [10.352, 2.648, 14.275], [1.313, 9.425, 19.681], [1.656, 4.1, 20.935], [1.4, 6.174, 19.529], [2.194, 1.239, 12.283], [5.627, 0.259, 15.743], [6.362, 6.296, 20.518], [9.423, 1.812, 19.613], [1.971, 4.0, 14.553], [6.764, 4.095, 21.768], [5.279, 7.665, 18.307], [5.173, 4.382, 18.229], [0.349, 0.372, 17.738], [5.618, 0.345, 18.308], [3.505, 9.837, 13.263], [8.44, 7.052, 15.917], [6.835, 0.878, 21.215], [2.958, 2.928, 15.938], [0.393, 0.618, 19.483], [7.26, 3.241, 19.563], [1.405, 0.1, 14.456], [3.934, 1.692, 17.057], [9.844, 7.964, 16.174], [5.357, 1.008, 16.955], [2.554, 0.597, 13.557]]}, "structure_after_r2SCAN": {"cell_angstrom": [10.5, 10.5, 31.0], "elements": "O Si O O Si O O O O O O O Si Si O O Si Si O O Si O O O O O O Si Si O Si Si O Si Si Si O Si O O O Si Si O O O O O Si Si O O Si Si O O O O O O Si O O O O Si O O O O Si O O O O Hf O O Hf O O O O O O O Hf O O O O O O Hf O O O O Hf O O O Hf Hf O O Hf Hf O O O O O O O O Hf O Hf O Hf Hf O Hf O Hf O Hf O Hf Hf O Hf O O Hf O Hf Hf O O Hf O Hf O P W O P O O O O O O O O O O O O O O O O O W W O O O W P P", "tags": "111010100010011100000100100111111011000101011111000100100001010010110010122222112211112221212122112212111122211111121222122221212111212122211211111111111111111111111111111111", "positions_angstrom": [[2.352, 5.433, 10.316], [0.485, 6.763, 13.512], [10.279, 1.748, 10.915], [10.174, 3.996, 5.448], [6.161, 1.864, 11.946], [6.128, 1.006, 5.925], [5.733, 1.76, 10.384], [4.032, 7.667, 8.549], [0.287, 7.834, 7.763], [8.171, 8.088, 8.113], [5.726, 0.418, 12.526], [9.475, 1.37, 5.839], [5.433, 10.312, 6.82], [3.164, 4.162, 9.711], [9.777, 8.471, 10.123], [9.059, 10.212, 11.902], [9.619, 8.668, 8.513], [2.504, 10.096, 7.081], [2.319, 4.42, 5.826], [2.261, 8.677, 6.279], [0.765, 8.012, 6.219], [6.696, 7.168, 10.042], [1.303, 0.606, 6.708], [10.314, 9.224, 5.608], [7.991, 7.817, 12.118], [5.412, 8.695, 6.502], [7.575, 3.194, 5.749], [2.793, 6.416, 11.514], [4.754, 9.682, 12.123], [4.644, 4.186, 10.383], [6.594, 7.205, 11.653], [8.818, 1.121, 11.134], [10.255, 4.132, 10.019], [4.936, 7.294, 7.245], [5.186, 4.648, 11.848], [0.718, 3.034, 10.75], [6.409, 2.52, 8.052], [6.594, 1.3, 9.113], [6.242, 6.45, 7.692], [2.127, 2.924, 9.96], [8.523, 5.543, 8.671], [9.289, 8.641, 11.666], [10.264, 0.127, 6.492], [8.074, 0.96, 9.696], [1.032, 3.722, 12.208], [0.592, 7.256, 15.059], [6.484, 5.619, 12.024], [5.451, 8.203, 12.264], [9.132, 2.937, 6.156], [0.816, 5.0, 6.08], [6.099, 10.469, 8.303], [2.766, 7.873, 10.797], [6.217, 2.586, 6.427], [9.75, 4.507, 8.545], [1.853, 6.5, 12.801], [9.269, 3.171, 7.76], [0.504, 5.069, 7.678], [4.152, 6.164, 6.368], [0.719, 6.55, 5.515], [4.38, 9.736, 10.528], [3.755, 4.588, 6.599], [4.038, 5.706, 12.29], [2.544, 9.824, 8.673], [3.454, 4.271, 8.162], [10.33, 7.971, 12.699], [7.463, 6.754, 8.685], [5.512, 3.223, 12.583], [7.792, 1.995, 12.052], [3.888, 0.28, 6.679], [4.923, 3.544, 6.1], [3.426, 8.784, 9.606], [9.679, 10.195, 7.955], [1.35, 0.727, 21.113], [2.706, 2.455, 23.298], [-0.02, 2.447, 23.493], [4.11, 7.697, 23.788], [2.738, 0.698, 25.249], [7.99, 0.699, 25.25], [10.341, 7.663, 19.781], [1.236, 7.674, 21.384], [-0.026, 5.944, 23.498], [7.984, 4.198, 25.264], [4.736, 3.922, 15.59], [3.919, 6.012, 19.707], [9.432, 9.684, 15.387], [3.895, 4.244, 21.643], [9.357, 4.194, 23.789], [2.734, 4.196, 25.259], [0.3, 0.692, 25.308], [10.094, 7.927, 17.712], [2.698, 5.941, 23.301], [9.114, 6.132, 19.619], [7.948, 5.941, 23.303], [8.046, 5.764, 21.196], [7.957, 2.457, 23.303], [-0.019, 9.442, 23.49], [4.338, 2.367, 19.904], [6.263, 8.958, 20.397], [1.448, 2.446, 24.881], [7.987, 7.695, 25.254], [3.247, 1.721, 14.31], [5.546, 7.701, 25.318], [1.206, 4.3, 18.658], [10.335, 1.021, 15.495], [7.166, 4.49, 16.532], [9.246, 4.146, 21.642], [4.11, 4.198, 23.788], [6.699, 2.45, 24.886], [5.227, 9.446, 23.497], [10.297, 5.244, 13.68], [2.545, 4.131, 17.163], [8.824, 1.823, 16.39], [8.92, 7.742, 21.59], [1.412, 2.096, 16.165], [3.834, 7.67, 21.629], [0.296, 7.695, 25.313], [5.34, 4.266, 20.088], [5.55, 0.698, 25.311], [9.362, 7.693, 23.786], [5.543, 4.198, 25.317], [8.036, 9.669, 21.206], [4.116, 0.7, 23.785], [2.735, 7.694, 25.256], [6.694, 5.947, 24.889], [5.231, 2.45, 23.496], [8.102, 2.522, 21.104], [5.224, 5.949, 23.502], [2.417, 9.374, 21.19], [2.705, 9.445, 23.3], [2.467, 5.986, 21.147], [8.387, 3.176, 17.684], [9.134, 0.78, 21.757], [1.447, 9.442, 24.881], [1.512, 2.146, 19.138], [7.957, 9.445, 23.301], [2.639, 2.399, 21.087], [0.293, 4.193, 25.315], [9.367, 0.694, 23.783], [6.697, 9.446, 24.883], [3.841, 0.552, 21.637], [3.856, 9.244, 19.689], [1.443, 5.942, 24.885], [9.365, 9.639, 19.731], [5.127, 0.412, 20.027], [10.04, 4.182, 17.747], [5.764, 3.937, 16.728], [5.004, 7.622, 19.726], [6.208, 2.387, 16.907], [0.604, 3.892, 13.666], [10.276, 2.737, 14.161], [1.251, 9.434, 19.457], [1.588, 4.117, 20.721], [1.326, 6.206, 19.313], [2.24, 1.228, 12.057], [5.612, 0.299, 15.522], [6.287, 6.302, 20.312], [9.349, 1.819, 19.379], [1.897, 4.088, 14.493], [6.69, 4.088, 21.543], [5.32, 7.67, 18.069], [5.142, 4.432, 18.007], [0.273, 0.366, 17.533], [5.589, 0.355, 18.083], [3.489, 9.87, 13.181], [8.267, 7.13, 15.675], [6.774, 0.884, 20.967], [2.903, 2.952, 15.783], [0.329, 0.623, 19.275], [7.208, 3.284, 19.339], [1.326, 0.166, 14.222], [3.894, 1.695, 16.86], [9.677, 8.014, 15.999], [5.32, 1.032, 16.738], [2.521, 0.634, 13.373]]}, "run_times": ["melt and quench of 2 cells with the learned potential PET-MAD, 64 runs (174 atoms): 2,220 to 6,675 s each on 4 vCPUs (AMD EPYC, Intel Xeon).", "r²SCAN relaxation, 128 runs (174 atoms): 137 to 687 s each on 16 vCPUs (AMD EPYC, Intel Xeon).", "HSE06 single point, 4 runs (174 atoms): 412 to 804 s each on 16 vCPUs (AMD EPYC, Intel Xeon)."]}